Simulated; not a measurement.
{"formula": "Pd2ZrSn", "space_group": "Fm-3m", "property": "relaxed structure and formation energy", "method": {"name": "r²SCAN", "program": "dft", "known_error": "On alloys and other crystals with few anions or none in our tests, it missed measured formation enthalpies by 0.05 eV per atom and volumes by 1.5% on average. Its competing phases and elements may have used one too. Put on one zero, their energies agreed within 0.13 meV per atom in nine of ten, but about one magnetic run in fifty ended in another state."}, "notes": ["A learned potential took the relaxation's first steps, and DFT finished it. No distortion of lower symmetry was looked for, except any that an order of spins or orbitals brings, so the crystal may be unstable against one.", "The values with spin–orbit coupling rest on a further run, with no atom moved. All the others leave it out.", "The hull is built from a list of measured and predicted phases of these elements, in the same method. Most of those were relaxed by a learned potential and then loosely by DFT, which in a few left the potential's cell as it was.", "In our tests the cohesive energies of 22 transition metals missed by 0.4 eV per atom on average, and a compound carries its elements' errors in proportion.", "The states at the Fermi level are averaged over about 0.1 eV.", "Our list of phases has no other structure of this formula, so none was compared.", "The relaxed crystal is itself among the listed phases, one from the Materials Project.", "r²SCAN puts grey tin, the reference for Sn, about 0.1 eV per atom too far below white tin, the metal (against the real difference in Mehl et al., arXiv:2010.07168). So a metal's formation energy can be about 0.1 eV too high for each Sn atom, as our fit to measured intermetallics also finds, with a wide scatter. That changes its energy above the hull only where elemental Sn is a competing phase."], "caution": "Some of these results are doubtful; see the notes after them.", "values": {"formation_energy_eV_per_atom": -0.75, "energy_above_hull_meV_per_atom": 47, "cohesive_energy_eV_per_atom": 5.04, "band_gap_eV": 0.0, "states_at_fermi_level_per_eV_per_atom": 0.41, "unenhanced_sommerfeld_coefficient_mJ_per_K2_per_mol_of_atoms": 0.96, "density_g_per_cm3": 9.8, "volume_Å3_per_atom": 17.91, "magnetic_order": "none", "formation_energy_with_spin_orbit_eV_per_atom": -0.746, "band_gap_with_spin_orbit_eV": 0.0, "states_at_fermi_level_with_spin_orbit_per_eV_per_atom": 0.41, "dimensions_of_bonding": 3, "is_polar": false, "nearest_neighbours_Å": {"Pd–Sn": 2.85, "Pd–Zr": 2.85}, "neighbours": {"Pd": "4 Zr at 2.85 Å, 4 Sn at 2.85 Å and 6 Pd at 3.30 Å", "Zr": "8 Pd at 2.85 Å and 6 Sn at 3.30 Å", "Sn": "8 Pd at 2.85 Å and 6 Zr at 3.30 Å"}, "lowest_mixture_of_other_formulas": [{"formula": "ZrPdSn", "space_group": "F-43m", "share_of_atoms": 0.5, "formation_energy_eV_per_atom": -0.863, "structure_is_from": "the Materials Project"}, {"formula": "ZrPd3", "space_group": "P6_3/mmc", "share_of_atoms": 0.333, "formation_energy_eV_per_atom": -0.847, "structure_is_from": "the Materials Project"}, {"formula": "PdSn", "space_group": "Pnma", "share_of_atoms": 0.167, "formation_energy_eV_per_atom": -0.503, "structure_is_from": "the Materials Project"}], "energy_above_that_mixture_meV_per_atom": 47}, "structure": {"cell": {"a": 6.593}, "sites": [["Pd", "8c", 0.25, 0.25, 0.25], ["Zr", "4a", 0, 0, 0], ["Sn", "4b", 0.5, 0.5, 0.5]], "relaxed_in": "r²SCAN", "before_relaxation": {"source": "a calculated one from the Materials Cloud three-dimensional crystals database, as copied in the data set Massive Atomic Diversity", "space_group": "Fm-3m", "cell": {"a": 6.542}, "sites": [["Pd", "8c", 0.25, 0.25, 0.25], ["Zr", "4a", 0, 0, 0], ["Sn", "4b", 0.5, 0.5, 0.5]]}}, "notes_on_the_results": {"notes": ["In a separate calculation of its elastic constants at 0 K, a strain lowered the structure's energy, so it came out mechanically unstable. These values are for it undistorted.", "The formation energy is relative to fcc Pd (ferromagnetic in r²SCAN, unlike the real metal; the moments lower it by about 10 meV per atom), ω-Zr (lower in r²SCAN than its usual form) and grey Sn.", "No lower state came from starting with parallel or opposed spins."]}, "run_times": {"relaxation_and_ground_state": ["r²SCAN single point, 8 runs: from 5 s (4 atoms, 5×5×5 k-mesh, spin-polarised) to 13 s (8 atoms, 256 k-points, spin-polarised, light settings) on 4 vCPUs (AMD EPYC), summing to 62 s.", "r²SCAN relaxation, 2 runs (4 atoms): 6 s (8×8×8 k-mesh, 5 steps) and 10 s (14×14×14 k-mesh, 3 steps) on 4 vCPUs (AMD EPYC).", "r²SCAN single point with band energies (4 atoms, 9×9×9 k-mesh, bands at 108 k-points): 7 s on 4 vCPUs (AMD EPYC).", "r²SCAN single point with density of states (4 atoms, 2,000 k-points): 9 s on 4 vCPUs (AMD EPYC).", "r²SCAN+SOC single point with density of states (4 atoms, 2,000 k-points): 9 s on 16 vCPUs (AMD EPYC).", "Together these used 8.7 vCPU-minutes."]}}